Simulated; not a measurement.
{"formula": "ZnSiO3", "space_group": "C2/c", "property": "quasiparticle band gap", "method": {"name": "G₀W₀ from r²SCAN with the DFT code's correction for the incomplete basis and the self-energy's off-diagonal terms, without phonons or spin–orbit coupling, but for the values that name the coupling", "program": "The DFT code, with the basis correction and the off-diagonal terms from", "known_error": "In our tests on 8 compounds of Zn, G₀W₀ from r²SCAN with the basis correction and the self-energy's diagonal alone missed 4 measured band gaps by 0.3 eV on average (by 11% in the median) and by 0.6 at worst, and was too wide in 3 and too narrow in 1. It lay from 0.13 eV below to 1.20 eV above the 4 measured optical gaps, which excitons can lower, and differed from them by 18% in the median. Spin–orbit coupling was included in those tests. This record also has the off-diagonal terms, which usually narrow the gaps of Zn's oxides. With them and with spin–orbit coupling, in 3 compounds of Zn, G₀W₀ from r²SCAN missed 3 measured band gaps by 0.2 eV on average (by 9% in the median) and by 0.3 at worst, and was too wide in 2 and too narrow in 1."}, "notes": ["For the gap with spin–orbit coupling, each band edge is moved as the coupling moves it in r²SCAN.", "Excitons absorb light below this gap: by some tens of meV in a covalent semiconductor, by up to several tenths of an eV in an oxide, and by 1 to 4 eV where molecular ions or separate groups, such as NO₂⁻ or VO₄³⁻, hold them.", "Coordinates of k are in the reciprocal axes of the conventional cell.", "The remaining notes are on the crystal's structure and ground state.", "The measured crystal that matches it was made under high pressure, and may be only metastable at normal pressure."], "structure": {"cell": {"a": 9.8, "b": 9.204, "c": 5.294, "beta": 111.73}, "sites": [["Zn", "4e", 0, 0.109, 0.25], ["Zn", "4e", 0, 0.7661, 0.25], ["Si", "8f", 0.1976, 0.4154, 0.2334], ["O", "8f", 0.1207, 0.2606, 0.1253], ["O", "8f", 0.1231, 0.0865, 0.644], ["O", "8f", 0.1448, 0.4735, 0.4737]], "relaxed_in": "r²SCAN", "starting_structure": "a calculated one from the Materials Project"}, "values": {"band_gap_eV": 6.81, "gap_type": "indirect", "valence_top_at": "zone-boundary point k = (0, 1, 0)", "conduction_bottom_at": "Γ", "least_direct_gap_eV": 7.0, "least_direct_gap_at": "Γ", "numerical_error_eV": 0.25, "quasiparticle_weight_at_valence_top": 0.8, "quasiparticle_weight_at_conduction_bottom": 0.86, "gap_between_the_same_states_in_r²SCAN_eV": 4.21, "gap_between_the_same_states_with_bare_exchange_eV": null, "band_gap_with_spin_orbit_eV": 6.81, "least_direct_gap_with_spin_orbit_eV": 7.0}, "ground_state": {"method": "r²SCAN", "program": "dft", "energy_above_hull_meV_per_atom": 28, "band_gap_eV": 4.21, "magnetic_order": "none"}, "notes_on_the_results": {"notes": ["On 36 k-points, with the screening and the empty bands cut off at 100 eV, G₀W₀'s gap is an unconverged 6.37 eV between the two states that form the edges with the basis correction, but before the bands mix. Extrapolating the mesh, from 16 and 36 points, changes that by −0.01 eV. The DFT code's own correction for the incomplete basis, taken from two further runs on that finer mesh, one without it and one with it and with the program's own choice of bands and screening cutoff, changes it by +0.58 eV. The self-energy's off-diagonal terms, which let the bands mix, are from one more run on that mesh, and change the gap by −0.13 eV. An edge lies between the mesh's points, where the correction is interpolated. The numerical error is about ±0.25 eV, mostly from the basis. The basis's share of that error isn't measured for this crystal, but is taken as 40% of the correction, and at least 0.25 eV. That of the mixing isn't estimated, and is left out.", "An edge lies at a k-point that only the coarser mesh has, so the gap with bare exchange isn't given.", "Where r²SCAN mixes Zn's filled 3d levels into the valence top, the off-diagonal terms can undo part of that and raise the top, though no second code has checked by how much.", "The weights Z, the gaps between the same states and any remark on the bands' order are for the states before they mix.", "The compact d levels of Zn converge very slowly with the basis in GW, so where they form a band edge, the gap rests on the DFT code's correction for that basis, and may be off by a few tenths of an eV. Its accuracy isn't established for Zn, where the error may be larger.", "Spin–orbit coupling changes r²SCAN's gap by under 0.02 eV.", "The quasiparticle equation is linearised, but for the off-diagonal terms' effect, which is the difference between its roots with and without them. The weights Z are from the runs without the basis correction.", "The DFT code gives the quasiparticle levels and their correction for the basis, and our own scripts extrapolate them in k-points and interpolate them onto a denser mesh of k-points.", "The remaining notes are on the crystal's structure and ground state.", "The crystal's relaxation began in space group P2_1/c with 40 atoms in the primitive cell, and ended within 0.03 Å of the higher symmetry of space group C2/c."]}, "run_times": {"this_property": ["G₀W₀@r²SCAN quasiparticle energies with their ground state (20 atoms, 16 k-points, 572 bands, 100 eV screening cutoff): 55 s on 4 vCPUs (Intel Xeon).", "G₀W₀@r²SCAN quasiparticle energies with their ground state (20 atoms, 36 k-points, 572 bands, 100 eV screening cutoff): 47 s on 16 vCPUs (AMD EPYC).", "r²SCAN single point with band energies (20 atoms, 45 k-points, bands at 15 k-points): 21 s on 4 vCPUs (Intel Xeon).", "G₀W₀@r²SCAN quasiparticle energies without the basis correction, with their ground state (20 atoms, 36 k-points, 572 bands, 100 eV screening cutoff): 4.2 min on 4 vCPUs (Intel Xeon).", "G₀W₀@r²SCAN quasiparticle energies with the basis correction, with their ground state (20 atoms, 36 k-points, 368 bands, 100 eV screening cutoff): 4.5 min on 4 vCPUs (Intel Xeon).", "G₀W₀@r²SCAN quasiparticle energies with the basis correction and off-diagonal terms, with their ground state (20 atoms, 36 k-points, 368 bands, 100 eV screening cutoff): 2.0 min on 4 vCPUs (Intel Xeon).", "r²SCAN+SOC single point with band energies (20 atoms, 45 k-points, with a search for the band edges over many further k-points): 21 s on 16 vCPUs (AMD EPYC).", "Together these used 66 vCPU-minutes."]}}